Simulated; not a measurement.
{"material": "amorphous W₅₆N₃₉Zr₅", "nominal_atomic_percent": {"N": 39.0, "W": 56.0, "Zr": 5.0}, "how_its_cells_were_made": "The learned potential PET-MAD-S 1.6 cooled 6 melts of about 100 atoms (starting temperature 4100 to 4500 K) at 90 to 98 K/ps, with its pressure corrected to DFT's, to 45% of their starting temperature, and then to 300 K in a few ps. VASP, in r²SCAN at one k-point, without spin, then relaxed each glass's atoms and volume at 0 K. Springs keep nitrogen atoms from pairing while a cell is hot, so a real melt might lose that nitrogen as gas. So fast a quench leaves more disorder than a real glass has, and the composition may really crystallise or unmix.", "cell": "Number 5 of 6. One cell's values scatter about the glass's.", "atoms_in_the_cell": {"N": 38, "W": 55, "Zr": 5}, "structure": {"method": "A learned potential's quench, relaxed in r²SCAN by VASP.", "cubic_cell_side_angstrom": 10.925, "positions_angstrom": {"N": [[3.52, 5.59, 1.93], [4.49, 0.06, 10.32], [6.8, 8.58, 4.89], [10.37, 1.75, 4.58], [2.79, 3.19, 5.49], [3.72, 3.06, 9.52], [5.68, 4.46, 3.07], [9.49, 3.6, 7.78], [2.4, 9.54, 1.55], [6.73, 1.82, 9.17], [1.14, 2.01, 7.18], [7.61, 9.43, 2.26], [5.33, 8.0, 0.95], [1.83, 3.01, 3.27], [10.28, 9.48, 3.03], [9.3, 8.65, 0.28], [5.38, 2.46, 6.53], [9.8, 0.36, 7.01], [9.78, 0.44, 9.69], [2.76, 9.0, 5.23], [6.38, 10.32, 7.31], [2.01, 6.25, 7.55], [7.16, 10.16, 10.26], [0.89, 9.79, 7.55], [1.6, 0.15, 3.84], [5.44, 5.11, 9.8], [4.24, 6.47, 5.7], [0.88, 8.44, 10.31], [3.79, 0.16, 7.38], [7.06, 0.25, 4.57], [2.02, 7.29, 3.04], [5.1, 2.68, 0.84], [5.92, 7.85, 8.65], [4.51, 0.16, 4.2], [7.96, 2.89, 5.46], [8.79, 8.98, 8.14], [3.08, 8.38, 8.67], [8.31, 6.6, 9.64]], "W": [[1.83, 2.78, 9.0], [2.01, 0.65, 1.87], [6.21, 5.72, 5.91], [10.05, 9.11, 6.44], [10.27, 0.64, 2.72], [2.95, 1.66, 4.28], [4.85, 1.36, 2.55], [0.85, 6.29, 1.51], [4.67, 9.42, 7.72], [1.93, 6.83, 9.62], [6.74, 3.25, 1.88], [0.35, 7.94, 3.91], [6.05, 8.09, 2.83], [5.56, 0.54, 5.89], [6.73, 5.94, 8.4], [0.43, 6.31, 5.93], [7.14, 8.38, 6.91], [8.92, 3.05, 3.61], [0.3, 3.29, 2.04], [4.14, 6.77, 7.82], [0.3, 5.03, 8.13], [7.48, 0.73, 2.62], [2.91, 5.01, 6.05], [0.46, 4.24, 10.59], [9.03, 2.48, 0.63], [9.08, 5.04, 1.28], [6.65, 3.57, 10.15], [3.27, 9.71, 3.51], [0.69, 3.36, 5.09], [9.34, 6.99, 7.83], [4.54, 5.94, 3.66], [10.62, 9.51, 9.12], [8.89, 4.61, 9.45], [10.2, 6.99, 10.43], [4.77, 8.31, 5.36], [7.25, 2.97, 7.44], [0.51, 1.21, 10.73], [1.93, 5.16, 3.51], [6.26, 0.9, 10.86], [3.5, 7.66, 1.62], [4.75, 3.96, 8.03], [10.3, 1.94, 8.29], [8.81, 10.69, 0.49], [8.56, 7.11, 5.08], [3.6, 1.64, 0.04], [9.0, 4.66, 6.12], [8.46, 9.6, 4.24], [0.22, 9.36, 1.15], [3.27, 1.92, 6.97], [10.17, 5.42, 3.63], [8.73, 0.97, 5.48], [7.36, 5.64, 3.21], [9.12, 7.75, 2.19], [1.97, 8.32, 6.82], [6.14, 3.37, 4.72]], "Zr": [[3.57, 4.9, 10.85], [2.65, 9.81, 10.32], [7.03, 8.14, 10.68], [7.97, 0.14, 8.4], [0.81, 0.36, 5.84]]}}, "density": {"method": "The volume that VASP's r²SCAN gave after the learned potential's quench.", "known_error": "Against 31 measured amorphous metals it was 3% high on average, and its root-mean-square error in a change was 9%.", "g_per_cm3": 14.1}, "resistivity": {"method": "Calculated by the Kubo–Greenwood formula, in r²SCAN without spin, by our plane-wave PAW DFT code, at 500 eV on a shifted 3×3×3 mesh. The formula's delta function is broadened to a half-width of 0.1 eV at 1/e of its height. The conductivity is averaged over the axes. The structure is VASP's relaxed one, with no thermal motion, so the temperature enters only by the Fermi function. Spin–orbit coupling, localisation beyond the cell, and a real sample's impurities, voids and surfaces are left out.", "known_error": "It narrowly missed our bar on 93 measured amorphous metals with under 40% of Mn, Fe and Co. It was about 10% low on average, and the root-mean-square error of the logarithm was 26% (32% among films), against 53% for one constant. By a split made afterwards, the 71 that are based on transition metals give 21% against 28%, with 83% of clearly different pairs in the right order, where our bar is 85%. All ten that measure over 300 µΩ cm came out at 0.4 to 0.7 of that. Only one of the 93 held nitrogen, and none was a boride or phosphide of an early transition metal.", "cautions": ["Some of these results are doubtful; see the notes after them."], "at_300_k_microohm_cm": 301.0, "at_other_broadenings_microohm_cm": {"0.05 eV": 308.0, "0.2 eV": 271.0, "0.4 eV": 229.0}, "notes_on_the_results": {"cautions": ["In this cell, the program found no broadening at which the conductivity is level at 300 K.", "The ten checked alloys that were calculated at over 200 µΩ cm came out at 0.5 to 1.4 of their measured values, and mostly too low."]}}, "density_of_states": {"method": "Our sums over the same levels, in r²SCAN without spin, by our plane-wave PAW DFT code, each broadened by exp(−x²/s²) with s = 0.15 eV, and counting both spins.", "known_error": "It wasn't checked against measurements. A measured Sommerfeld coefficient is larger than the bare one, by the electrons' coupling to vibrations and spins.", "at_the_fermi_level_per_ev_and_atom": 0.37}, "run_times": ["r²SCAN ground state and Kubo–Greenwood sums in our DFT code (98 atoms): 154 s on 16 vCPUs (AMD EPYC)."]}